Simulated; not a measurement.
{"formula": "C28H22N2O18Sm2", "space_group": "P-1", "property": "effective masses", "method": {"name": "r²SCAN+rVV10 without spin–orbit coupling or phonons, as the bare bands' conductivity masses, averaged over each edge's carriers at 300 K", "program": "Our DFT code and BoltzTraP2 26.3.1"}, "notes": ["A carrier's mass is the harmonic mean over directions.", "The distance to the next band is the least at one k-point, among the states within 0.1 eV of the edge.", "A density-of-states mass gives the effective density of states at 300 K, and can lie under the conductivity mass where a band isn't parabolic.", "Real 4f levels, which are left out, can lie within the gap, and then take the place of a band edge.", "Coordinates of k are in the reciprocal axes of the conventional cell.", "The remaining notes are on the crystal's structure and ground state.", "Sm is calculated as trivalent, with its 4f electrons held in the core, so their moment and levels are left out. Its PAW file is pslibrary's, regenerated with an added f projector that was set by agreement with VASP.", "Sm's empty 4f level may really lie below the conduction band, and narrow the gap.", "The gap in r²SCAN+rVV10 is usually too narrow, unless a real 4f level lies inside it."], "caution": "Some of these results are doubtful; see the notes after them.", "structure": {"cell": {"a": 7.218, "b": 8.42, "c": 11.875, "alpha": 74.45, "beta": 87.19, "gamma": 85.75}, "sites": [["N", "2i", 0.0102, 0.2074, 0.0659], ["H", "2i", 0.0885, 0.1143, 0.5622], ["H", "2i", 0.062, 0.1008, 0.3551], ["H", "2i", 0.1059, 0.3753, 0.8492], ["H", "2i", 0.0941, 0.305, 0.5313], ["H", "2i", 0.1387, 0.7251, 0.7969], ["H", "2i", 0.1827, 0.1319, 0.9399], ["H", "2i", 0.2072, 0.1582, 0.7176], ["H", "2i", 0.3635, 0.7515, 0.9133], ["H", "2i", 0.3937, 0.9537, 0.0837], ["H", "2i", 0.4152, 0.1343, 0.7429], ["H", "2i", 0.4283, 0.385, 0.9261], ["Sm", "2i", 0.3007, 0.6888, 0.496], ["C", "2i", 0.0217, 0.8007, 0.8186], ["C", "2i", 0.0424, 0.6273, 0.1324], ["C", "2i", 0.073, 0.4833, 0.3416], ["C", "2i", 0.0903, 0.1015, 0.2648], ["C", "2i", 0.1145, 0.7014, 0.0218], ["C", "2i", 0.1618, 0.1215, 0.0326], ["C", "2i", 0.1603, 0.5584, 0.2243], ["C", "2i", 0.2401, 0.9983, 0.235], ["C", "2i", 0.2774, 0.0229, 0.1128], ["C", "2i", 0.3058, 0.6946, -0.0004], ["C", "2i", 0.3535, 0.5572, 0.2048], ["C", "2i", 0.4066, 0.0429, 0.5148], ["C", "2i", 0.4228, 0.62, 0.0911], ["C", "2i", 0.4885, 0.4799, 0.3], ["O", "2i", 0.0178, 0.2132, 0.5733], ["O", "2i", 0.0844, 0.5714, 0.655], ["O", "2i", 0.164, 0.478, 0.4311], ["O", "2i", 0.2652, 0.9584, 0.5345], ["O", "2i", 0.2924, 0.1203, 0.7811], ["O", "2i", 0.335, 0.89, 0.3094], ["O", "2i", 0.4071, 0.1898, 0.517], ["O", "2i", 0.4284, 0.6546, 0.7011], ["O", "2i", 0.4819, 0.4464, 0.6218]], "relaxed_in": "r²SCAN+rVV10", "starting_structure": "a measured one from the Crystallography Open Database"}, "values": {"electron_mass_mₑ": 16, "electron_masses_by_direction_mₑ": {"at 28° from [1−11]": 9.9, "at 17° from [10−1]": 16, "at 23° from [111]": 39}, "electron_density_of_states_mass_mₑ": 11, "effective_density_of_conduction_states_at_300_K_per_cm3": 9.6e+20, "conduction_bottom_at": "near k = (0.48, −0.19, 0.22)", "distance_to_the_next_conduction_band_eV": 0.0, "hole_mass_mₑ": 6.7, "hole_masses_by_direction_mₑ": {"at 6° from [1−11]": 2.8, "at 24° from b": 14, "at 27° from [10−1]": 44}, "hole_density_of_states_mass_mₑ": 6.3, "effective_density_of_valence_states_at_300_K_per_cm3": 4e+20, "valence_top_at": "zone-boundary point k = (0, 0.5, 0.5)", "distance_to_the_next_valence_band_eV": 0.16}, "ground_state": {"method": "r²SCAN+rVV10", "program": "our DFT code", "energy_above_hull_meV_per_atom": 171, "magnetic_order_without_4f_moments": "none"}, "notes_on_the_results": {"on_the_method": {"known_error": "We have no test on bands as narrow as its electrons' and holes', whose masses depend strongly on the functional, and whose real carriers often hop as small polarons."}}, "run_times": {"this_property": ["Our DFT code, r²SCAN+rVV10 single point with band energies, 5 runs (72 atoms, 18 k-points): from 15 s (bands at 1 k-point) to 97 s (bands at 320 k-points) on 16 vCPUs (AMD EPYC), summing to 5.0 min.", "BoltzTraP2, band interpolation and Boltzmann transport (72 atoms, 7 bands, 306 irreducible k-points): 4 s on 4 vCPUs (AMD EPYC).", "Together these used 79 vCPU-minutes."]}}